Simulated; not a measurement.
{"formula": "Mg3RhCu2", "space_group": "P4/mmm", "property": "relaxed structure and formation energy", "method": {"name": "r²SCAN", "program": "dft", "known_error": "On alloys and other crystals with few anions or none in our tests, it missed measured formation enthalpies by 0.05 eV per atom and volumes by 1.5% on average. Its competing phases and elements may have used any of our builds. Put on one zero, their energies agreed within 0.13 meV per atom in nine of ten, but about one magnetic run in fifty ended in another state."}, "notes": ["A learned potential took the relaxation's first steps, and DFT finished it. No distortion of lower symmetry was looked for, except any that an order of spins or orbitals brings, so the crystal may be unstable against one.", "The hull is built from a list of measured and predicted phases of these elements, in the same method. Most of those were relaxed by a learned potential and then loosely by DFT, which in a few left the potential's cell as it was.", "In our tests the cohesive energies of 22 transition metals missed by 0.4 eV per atom on average, and a compound carries its elements' errors in proportion.", "The states at the Fermi level are averaged over about 0.1 eV.", "A label such as Mg1 counts that element's sites, in the structure's order.", "The formation energy is relative to hcp Mg, fcc Rh and fcc Cu.", "Our list of phases has no other structure of this formula, so none was compared."], "values": {"formation_energy_eV_per_atom": -0.22, "energy_above_hull_meV_per_atom": 58, "cohesive_energy_eV_per_atom": 3.28, "band_gap_eV": 0.0, "states_at_fermi_level_per_eV_per_atom": 0.31, "unenhanced_sommerfeld_coefficient_mJ_per_K2_per_mol_of_atoms": 0.74, "density_g_per_cm3": 5.56, "volume_Å3_per_atom": 15.07, "magnetic_order": "none", "dimensions_of_bonding": 3, "is_polar": false, "nearest_neighbours_Å": {"Mg–Rh": 2.66, "Mg–Cu": 2.71}, "neighbours": {"Mg1": "8 Cu at 2.72 Å and 6 Mg (4 at 3.12 and 2 at 3.15 Å)", "Mg2": "4 Rh at 2.66 Å, 4 Cu at 2.71 Å and 6 Mg (1 at 2.96, 4 at 3.12 and 1 at 3.15 Å)", "Rh": "8 Mg at 2.66 Å, 2 Cu at 3.05 Å and 4 Rh at 3.12 Å", "Cu": "8 Mg (4 at 2.71 and 4 at 2.72 Å), 1 Rh at 3.05 Å and 5 Cu (4 at 3.12 and 1 at 3.17 Å)"}, "lowest_mixture_of_other_formulas": [{"formula": "MgCu2", "space_group": "Fd-3m", "share_of_atoms": 0.5, "formation_energy_eV_per_atom": -0.126, "structure_is_from": "the Materials Project"}, {"formula": "Mg2Rh", "space_group": "I4/mmm", "share_of_atoms": 0.5, "formation_energy_eV_per_atom": -0.429, "structure_is_from": "the Materials Project"}], "energy_above_that_mixture_meV_per_atom": 58}, "structure": {"cell": {"a": 3.123, "c": 9.272}, "sites": [["Mg", "1a", 0, 0, 0], ["Mg", "2g", 0, 0, 0.3401], ["Rh", "1d", 0.5, 0.5, 0.5], ["Cu", "2h", 0.5, 0.5, 0.1707]], "relaxed_in": "r²SCAN", "before_relaxation": {"source": "a calculated one from the Alexandria database", "space_group": "P4/mmm", "cell": {"a": 3.147, "c": 9.427}, "sites": [["Mg", "1a", 0, 0, 0], ["Mg", "2g", 0, 0, 0.3408], ["Rh", "1d", 0.5, 0.5, 0.5], ["Cu", "2h", 0.5, 0.5, 0.1699]]}}, "notes_on_the_results": {"notes": ["No lower state came from starting with parallel or opposed spins."]}, "run_times": {"relaxation_and_ground_state": ["The learned potential PET-MAD, first guess at the structure, which DFT may not use (6 atoms): 9 s on 4 vCPUs (AMD EPYC).", "r²SCAN single point, 12 runs: from 7 s (6 atoms, 100 k-points, spin-polarised) to 26 s (12 atoms, 200 k-points, spin-polarised, light settings) on 4 vCPUs (AMD EPYC), summing to 2.7 min.", "r²SCAN relaxation (6 atoms, 432 k-points, 7 steps): 19 s on 4 vCPUs (AMD EPYC).", "r²SCAN relaxation (6 atoms, 968 k-points, 5 steps): 9 s on 16 vCPUs (AMD EPYC).", "r²SCAN single point with band energies (6 atoms, 486 k-points, bands at 234 k-points): 15 s on 4 vCPUs (AMD EPYC).", "Together these used 16 vCPU-minutes."]}}